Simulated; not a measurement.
{"defect": "a dangling bond on N, backed by two Si", "passivant": "Se in place of the N", "place": "1.8 Å into the amorphous Si₃N₄ from interface 2, the N face, (000-1), of Al₀.₂₅Ga₀.₇₅N under Si₃N₄", "stack": "Si₃N₄ on the polar faces of Al₀.₂₅Ga₀.₇₅N", "series": ["one dangling bond's passivants (at H184, a dangling bond on N, backed by two Si) in a stack of Si₃N₄ on the polar faces of Al₀.₂₅Ga₀.₇₅N, by the passivant", "Se in place of the N on the dangling bonds in a stack of Si₃N₄ on the polar faces of Al₀.₂₅Ga₀.₇₅N"], "model": "The clean cell has 292 atoms and is 11.5 × 11.5 Å in the plane. It repeats 12 Å of Al₀.₂₅Ga₀.₇₅N and 11 Å of amorphous Si₃N₄, with no vacuum. In the plane the Al₀.₂₅Ga₀.₇₅N has r²SCAN's lattice constant of GaN (a = 3.184 Å). About a quarter of each plane's cations are Al, at random, but its band edges are an ordered alloy's. The film is one small network of about 3.0 g/cm³, which stands in for the glass. 10% of its atoms are H, which its band edges and permittivity leave out. Interface 1 has ten Ga–N and three Al–N bonds to the film. Interface 2 has seven N–Si bonds to the film, with three threefold N atoms left unbonded to it. Both faces' bonding was chosen by counting electrons, to fill every bond and to offset the crystal's polarisation. In r²SCAN the highest filled level, which lies mostly on N in the film, is 0.5 eV over the channel's valence edge. The cell has one twofold N atom, five fourfold N atoms and one fivefold Si atom. The cell has the bonds of a model of Si₃N₄ on the polar faces of GaN. That is one of 48 networks that were annealed by switching bonds under a model of springs, with 21 H atoms on chosen sorts of site. The learned potential PET-MAD relaxed the lowest, and r²SCAN chose among eight for a low energy, a clean gap, a small field in the channel and a usual density. The cell was aged until 47 anneals and pushes with PET-MAD proposed nothing that r²SCAN put 0.01 eV lower. r²SCAN then relaxed its atoms and its period. A real interface has many local structures, and this is only one.", "method": "Plane-wave PAW DFT in our DFT code, with waves that fade out about a cutoff of 510 eV and end at 561, the one k-point (¼, ¼, ¼) and 0.01 eV of Gaussian smearing. The meta-GGA r²SCAN and the screened hybrid HSE06 each relaxed all the atoms, at a fixed lattice. The learned potential PET-MAD, which knows no charge, relaxed 11 starts of the bare defect and 15 with the passivant, and proposed their forms. Rough neutral single points, and then the relaxed states' orbitals, suggested which charges could be stable with the Fermi level between about 0.0 and 5.0 eV on HSE06's scale below. No charge past ±4 was tried, nor past ±2 in a cell that differs from the clean one only by an O atom or an added H. r²SCAN relaxed the likeliest forms, and any that were built by rule, with the charge +3, +2, +1, 0 or −1 when bare and +4, +3, +2, +1 or 0 with the passivant. HSE06 relaxed the lowest of them, and further starts. Each charge's lowest state was then solved again with a free spin and a search for lower electronic states. A charge counts only if it stays at the defect, and its periodic images are removed by this study's own solution of Komsa and Pasquarello's model for layered dielectrics. The single points are only of the charges that HSE06 holds. So small a cell can't show a shallow level. A layer's band edges are calculated apart, in the same functional on a k-mesh, and lined up by the potential at its inner atoms. They are the bulk material's, and lack a thin layer's confinement, though a monolayer's are those of the lone sheet. A crystal's have r²SCAN's shift from spin–orbit coupling, which nothing else has, and a glass's lie in the tails of its bands. No energy has vibrations or temperature.", "known_errors": "Against 10 measured activation energies of H₂'s reaction with dangling bonds and of the H's loss, with zero-point terms, HSE06 was 0.35 eV off on average (16% of their size). That missed our marks, but beat predicting no change between like cases. The others' mean misses were: HISS 0.36 eV (17%), r²SCAN 0.39 eV (18%). At the Si and Ge of a channel, its barriers counted from H₂ in the gas were on average 0.33 eV too low (21%), and its energies to free an H atom 0.48 eV too high (18%). Some of the measured barriers count from H₂ dissolved in the oxide, which could move that first error by 0.1 eV (6%) either way. Those are all in Si, SiGe, SiC or SiO₂, and no other material's, passivant's or step's energy was checked. r²SCAN's anharmonic X–H stretches were on average 2.6% from 12 measured ones, some of them on free surfaces. That failed our check, as it did no better between like cases than predicting no change. Against 10 measured levels of dangling bonds at Si and SiC under SiO₂, HSE06 was 0.58 eV off on average (28% of the gap). That failed our check, as it did no better between like cases than predicting no change. On Si its +1/0 levels were on average 0.31 eV too low (28%), and its 0/−1 levels 0.13 eV too high (12%). On SiC those of a C adatom over a second-layer C, which may not be the measured centre, were 2.01 eV too high (62%). On the hollow site, which was tried afterwards, its +1/0 level was 0.43 eV too low (13%), and its 0/−1 level 0.92 eV too high (28%). Against 46 measured levels of main-group defects in bulk crystals, placed in the middle of such stacks' channels, HSE06 gave a value for 43, and was 0.13 eV off on average (7% of the gap). That missed our marks, but beat predicting no change between like cases. Against 24 measured levels of transition metals placed likewise, HSE06 was 0.18 eV off on average (13% of the gap). That passed our check. Against 9 measured levels in insulators, which are less surely assigned, HSE06 gave a value for 7, and was 0.54 eV off on average (8% of the insulator's calculated gap), mostly too low. That missed our marks, but beat predicting no change between like cases. Against 36 measured valence offsets at insulators, HSE06 was 0.73 eV off on average (36% of their size), mostly too low. That missed our marks, but beat predicting no change between like cases. HSE06's isotropic hyperfine couplings were a median of 22% from 9 measured ones. That missed our marks, but beat predicting no change between like cases. This stack's HSE06 barrier for holes from Al₀.₂₅Ga₀.₇₅N into amorphous Si₃N₄, at its (0001) face, is 0.83 eV (19% of the latter layer's calculated gap) under one laboratory's measurement. This stack's HSE06 barrier for electrons from Al₀.₂₅Ga₀.₇₅N into amorphous Si₃N₄, at its (0001) face, is 0.70 eV (94%) over one laboratory's measurement. At the nitride's K centre (a dangling bond on Si with three N behind it), HSE06 had the neutral's spin on that Si, as measured, at 6 of 6 sites, and the measured negative U at 2 of 6 sites (with no value at 1). The mean of its two levels was 1.22 eV too low (27% of the gap). This is no independent check. A 4×4 k-mesh moved r²SCAN's formation energies of seven defects by up to 0.03 eV (about 1%) in a stack on Si that is 12 Å wide, and a Si vacancy's by 0.18 eV (about 5%) in one of 11 Å. The search for forms had one round unless the method says two, and it can miss a lower one, above all in a glass. After one round, a harder search put some charge over 0.1 eV lower in r²SCAN in 18 of 70 random defects, by 0.55 eV on average (19% of those formation energies) and up to 1.3. After two, a third round did so in 8 of 50 others, by 0.47 eV on average (23% of those formation energies) and up to 1.0. A state with fewer than two unpaired electrons had our DFT code's light search for lower electronic states, and its standard one lowered none of 180 such states. In 139 defects, VASP's r²SCAN levels on the same structures differed by 0.02 eV on average (0.8% of the first layer's HSE06 gap). In 73 cases drawn at random, a wider search from another seed found a passivated form over 0.1 eV lower in r²SCAN for 21, by up to 3.44 eV (74% of its binding energy). In 69 cases, VASP's r²SCAN binding energy on the same structures differed by 0.03 eV on average (0.5%).", "notes": ["Where a charge has rebonded, that goes into its binding and reaction energies too.", "In HSE06 the valence band of amorphous Si₃N₄ reaches into the gap of Al₀.₂₅Ga₀.₇₅N, to 0.57 eV, so a level or a Fermi level under that lies in that band.", "Bare: A level within about 1 eV of an edge of amorphous Si₃N₄ may be that of a carrier which the glass traps by itself, beside the defect.", "With the passivant: In HSE06's charge +2 every held start rebonded, so that the defect left the site at which it was made, or spread into the glass. A level to a charge that stayed includes that rearrangement, which needn't be undone when the carrier returns.", "With the passivant: A level within about 1 eV of an edge of amorphous Si₃N₄ may be that of a carrier which the glass traps by itself, beside the defect."], "conventions": "Edges, levels and orbitals count from each functional's own valence edge of Al₀.₂₅Ga₀.₇₅N, where that layer comes nearest to the bare defect. A built-in field makes that edge vary with depth, which moves any energy that changes the charge. A binding energy is what it takes to remove the passivant, and a reaction energy is negative where passivation gives energy off. A solid element has its r²SCAN structure, a dense k-mesh, and no spin unless it's Cr, Mn, Fe, Co or Ni. An energy at an edge or at mid-gap has the Fermi level there in Al₀.₂₅Ga₀.₇₅N, and each defect in its lowest held charge. Atoms keep their numbers in the clean stack, added ones follow those, and z runs across the layers. Each near atom is at its periodic image nearest the defect, so a bond may cross the cell's edge. An IAO charge is an atom's charge in our DFT code's intrinsic atomic orbitals.", "band_edges_eV": {"HSE06": {"Al₀.₂₅Ga₀.₇₅N": {"valence": 0.0, "conduction": 3.72}, "amorphous Si₃N₄": {"valence": 0.57, "conduction": 5.01}}, "HISS": {"Al₀.₂₅Ga₀.₇₅N": {"valence": 0.0, "conduction": 4.6}, "amorphous Si₃N₄": {"valence": 0.52, "conduction": 5.79}}, "TASK": {"Al₀.₂₅Ga₀.₇₅N": {"valence": 0.0, "conduction": 3.68}, "amorphous Si₃N₄": {"valence": 0.65, "conduction": 5.16}}, "r²SCAN": {"Al₀.₂₅Ga₀.₇₅N": {"valence": 0.0, "conduction": 2.9}, "amorphous Si₃N₄": {"valence": 0.64, "conduction": 4.19}}, "G₀W₀ from HSE06, in the bulk crystal, on HSE06's scale, with no like correction to the defect's levels": {"known_error": "G₀W₀'s edges aren't shown to be better than the hybrids'. It has no vertex terms or vibrations, its gap of Si is 1.41 eV, or 26% over the 1.12 measured at room temperature, and a start from r²SCAN made seven crystals' gaps 6 to 15% narrower.", "Al₀.₂₅Ga₀.₇₅N": {"valence": -0.83, "conduction": 3.66}}}, "reaction_energy_at_mid-gap_eV": {"exchanging atoms with trigonal Se and N₂ molecules": {"HSE06": -1.3, "HISS": -1.39, "r²SCAN": -0.93}}, "effect on the gap of Al₀.₂₅Ga₀.₇₅N": {"bare, it has a deep level in the gap; with the passivant, it has a deep level in the gap, with a charge that has rebonded": ["HSE06", "HISS", "r²SCAN"], "bare, it has a deep level in the gap; with the passivant, it has a deep level in the gap": ["TASK"]}, "lowest_held_charges_as_the_Fermi_level_rises_through_that_gap": {"bare": {"HSE06": ["0", "−1"], "HISS": ["0", "−1"], "TASK": ["0", "−1"], "r²SCAN": ["0", "−1"]}, "passivated": {"HSE06": ["+2", "+1", "0"], "HISS": ["+2", "+1", "0"], "TASK": ["+1", "0"], "r²SCAN": ["+2", "+1", "0"]}}, "charge_transition_levels_eV": {"bare": {"0/−1": {"HSE06": 1.63, "HISS": 2.09, "TASK": 1.2, "r²SCAN": 1.14}}, "passivated": {"+2/+1": {"HSE06": 0.67, "HISS": 0.83, "TASK": -0.04, "r²SCAN": 0.01}, "+1/0": {"HSE06": 1.31, "HISS": 1.68, "TASK": 0.86, "r²SCAN": 0.86}}}, "agreement_of_the_functionals": {"all_give_the_reaction_with_the_elements_one_sign": true}, "bare_at_mid-gap_in_HSE06": [{"charge": "−1", "net_spin_moment_mu_B": 0, "atoms": [{"atom": "N183", "bonds_angstrom": {"Si221": 1.646, "Si204": 1.68}, "bond_angles_degrees": [164.8], "iao_charge": -1.13, "iao_charge_in_the_clean_stack": -1.0}], "largest_move_of_a_host_atom_angstrom": {"within 5 Å": 0.34, "beyond": 0.06}, "localised_orbitals": [{"eV": 1.02, "spin": "both", "filling": 1.0, "share_on_the_near_atoms": 0.71, "largest_shares": {"N183": 0.37, "N173": 0.11}}, {"eV": 1.19, "spin": "both", "filling": 1.0, "share_on_the_near_atoms": 0.74, "largest_shares": {"N183": 0.37, "N173": 0.18, "N263": 0.07, "N7": 0.07}}], "included_correction_for_periodic_images_eV": 0.12}], "passivated_in_HSE06": [{"charge": "+2", "net_spin_moment_mu_B": 0, "atoms": [{"atom": "Se293", "bonds_angstrom": {"N7": 2.001, "Si221": 2.435}, "bond_angles_degrees": [103.4], "iao_charge": 0.2}], "new_bonds_angstrom": {"N7–Se293": 2.0, "Si221–Se293": 2.44}, "largest_move_of_a_host_atom_angstrom": {"within 5 Å": 0.71, "beyond": 0.2}, "localised_orbitals": [{"eV": 2.86, "spin": "both", "filling": 0.0, "share_on_the_near_atoms": 0.7, "largest_shares": {"Se293": 0.32, "N7": 0.17, "Si221": 0.07, "Ga20": 0.07}}], "included_correction_for_periodic_images_eV": 0.42}, {"charge": "+1", "net_spin_moment_mu_B": 1, "atoms": [{"atom": "Se293", "bonds_angstrom": {"Si221": 2.271, "Si204": 2.389}, "bond_angles_degrees": [119.4], "iao_charge": -0.22}, {"atom": "N7", "bonds_angstrom": {"Ga19": 1.918, "Ga25": 1.934, "Ga20": 1.937}, "bond_angles_degrees": [111.2, 116.6, 117.9], "iao_charge": -0.64, "iao_charge_in_the_clean_stack": -0.92}], "new_bonds_angstrom": {"Si204–Se293": 2.39, "Si221–Se293": 2.27}, "largest_move_of_a_host_atom_angstrom": {"within 5 Å": 0.41, "beyond": 0.11}, "hirshfeld_spins": {"N7": 0.64, "Se293": 0.16}, "hyperfine_couplings_MHz": [{"atom": "Se293", "isotope": "Se-77", "isotropic": 130.4, "principal_values": [35.1, 37.3, 318.9]}, {"atom": "N7", "isotope": "N-14", "isotropic": 45.3, "principal_values": [11.4, 11.6, 113.1]}, {"atom": "Ga20", "isotope": "Ga-69", "isotropic": -90.5, "principal_values": [-94.1, -93.1, -84.3]}, {"atom": "N35", "isotope": "N-14", "isotropic": 3.4, "principal_values": [1.4, 1.4, 7.5]}], "localised_orbitals": [{"eV": 1.75, "spin": "down", "filling": 0.0, "share_on_the_near_atoms": 0.8, "largest_shares": {"N7": 0.56, "Se293": 0.15}}], "included_correction_for_periodic_images_eV": 0.08}, {"charge": "0", "net_spin_moment_mu_B": 0, "atoms": [{"atom": "Se293", "bonds_angstrom": {"Si221": 2.243, "Si204": 2.332}, "bond_angles_degrees": [120.8], "iao_charge": -0.29}], "new_bonds_angstrom": {"Si204–Se293": 2.33, "Si221–Se293": 2.24}, "largest_move_of_a_host_atom_angstrom": {"within 5 Å": 0.39, "beyond": 0.1}, "localised_orbitals": [{"eV": 1.0, "spin": "both", "filling": 1.0, "share_on_the_near_atoms": 0.81, "largest_shares": {"N7": 0.34, "Se293": 0.33}}], "included_correction_for_periodic_images_eV": 0.0, "near_atoms_angstrom": {"Se293": [0.0, 0.0, 0.0], "Si221": [2.04, 0.79, 0.51], "Si204": [-0.41, -2.29, -0.09], "H161": [-0.25, -1.7, 1.87], "N235": [-1.52, 1.9, -1.74], "N263": [-2.09, -2.17, 0.36], "N237": [-0.88, -2.42, -1.74], "N9": [2.06, 0.43, 2.37], "N7": [-1.2, 1.21, 2.78], "N251": [3.12, 0.36, -0.9], "N282": [1.49, -1.41, -2.55], "N14": [-0.23, -1.81, 2.88], "N244": [2.32, 2.51, 0.5], "Si226": [2.46, 0.07, -2.62], "Si228": [-0.13, -1.74, -3.14], "Si223": [-2.02, 0.66, -2.9], "Ga25": [0.57, 1.7, 3.13]}}], "charges_tried_and_not_held_with_the_passivant": {"r²SCAN": {"+4": "a hole lay in the stack's own filled states, wholly or in part", "+3": "a hole lay in the stack's own filled states, wholly or in part"}}, "run_times": ["r²SCAN relaxation in our DFT code, 7 runs (291 to 292 atoms): 58 to 1,111 s each on 16 vCPUs (AMD EPYC, AMD EPYC 9755, Intel Xeon, Intel Xeon 6975P-C).", "search of the defect's forms with the learned potential PET-MAD, 2 runs (291 atoms): 168 to 231 s each on 16 vCPUs (AMD EPYC, Intel Xeon).", "r²SCAN single point with a search for lower states in our DFT code, 3 runs (291 to 292 atoms): 137 to 226 s each on 16 vCPUs (AMD EPYC).", "r²SCAN rough single points on the proposed forms in our DFT code, 3 runs (291 atoms): 76 to 137 s each on 16 vCPUs (AMD EPYC, Intel Xeon).", "HSE06 relaxation in our DFT code, 3 runs (291 to 292 atoms): 342 to 1,708 s each on 16 vCPUs (AMD EPYC, Intel Xeon 6975P-C).", "HSE06 single point with a search for lower states in our DFT code (292 atoms): 37 s on one H200.", "HSE06 relaxation in our DFT code (291 atoms): 829 s on 32 vCPUs (AMD EPYC).", "HSE06 single point with a search for lower states in our DFT code, 3 runs (291 atoms): 728 to 8,861 s each on 32 vCPUs (AMD EPYC, Intel Xeon).", "HISS single point with a search for lower states in our DFT code, 2 runs (291 atoms): 742 to 2,569 s each on 32 vCPUs (AMD EPYC, Intel Xeon).", "HISS single point with a search for lower states in our DFT code (292 atoms): 59 s on one H200.", "TASK single point with a search for lower states in our DFT code, 3 runs (291 to 292 atoms): 134 to 254 s each on 16 vCPUs (AMD EPYC).", "r²SCAN relaxation in our DFT code, 17 runs (291 atoms): 13 to 31 s each on one H100.", "r²SCAN single point with a search for lower states in our DFT code, 3 runs (291 atoms): 13 to 16 s each on one H100.", "HSE06 relaxation in our DFT code, 3 runs (291 atoms): 20 to 37 s each on one H100.", "HSE06 single point with a search for lower states in our DFT code, 3 runs (291 atoms): 41 to 46 s each on one H100.", "HISS single point with a search for lower states in our DFT code, 3 runs (291 atoms): 54 to 56 s each on one H100.", "TASK single point with a search for lower states in our DFT code, 3 runs (291 atoms): 13 to 16 s each on one H100."]}